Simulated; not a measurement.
{"formula": "LaPtZn2Ga", "space_group": "Imm2", "property": "electric field gradients and quadrupole couplings", "method": {"name": "r²SCAN", "program": "dft", "known_error": "These runs use's own PAW data, which differ from the ground state's."}, "notes": ["The gradients are for atoms at rest. Vzz is the tensor's principal value of largest size. A coupling is the size of eQVzz/h, for the isotope's tabulated quadrupole moment Q (Stone, IAEA, INDC(NDS)-0833, 2021). A site's number counts its element's sites in the structure's order.", "Spin–orbit coupling is left out, which can move the gradients at and beside Pt. In our tests it moved some heavy elements' by next to nothing, and Bi's in Bi₂Se₃ by over half.", "We haven't compared a gradient at Pt with measurement, so the known error doesn't cover it."], "caution": "Some of these results are doubtful; see the notes after them.", "structure": {"cell": {"a": 4.265, "b": 4.292, "c": 10.696}, "sites": [["La", "2a", 0, 0, 0], ["Pt", "2a", 0, 0, 0.3838], ["Zn", "2a", 0, 0, 0.6187], ["Zn", "2b", 0, 0.5, 0.2499], ["Ga", "2b", 0, 0.5, 0.7531]], "relaxed_in": "r²SCAN", "starting_structure": "a calculated one from the Alexandria database"}, "values": {"sites": {"La": {"Vzz_1e21_V_per_m2": 10.9, "asymmetry": 0.22, "isotope": "139La", "quadrupole_coupling_size_MHz": 54.5, "highest_NQR_line_MHz": 11.6}, "Pt": {"Vzz_1e21_V_per_m2": 7.94, "asymmetry": 0.67, "Vzz_axis": "along b"}, "Zn1": {"Vzz_1e21_V_per_m2": -2.73, "asymmetry": 0.42, "isotope": "67Zn", "quadrupole_coupling_size_MHz": 8.07, "highest_NQR_line_MHz": 2.34}, "Zn2": {"Vzz_1e21_V_per_m2": 2.77, "asymmetry": 0.06, "isotope": "67Zn", "quadrupole_coupling_size_MHz": 8.18, "highest_NQR_line_MHz": 2.45}, "Ga": {"Vzz_1e21_V_per_m2": 4.1, "asymmetry": 0.72, "isotope": "69Ga", "quadrupole_coupling_size_MHz": 16.9, "highest_NQR_line_MHz": 9.19}}}, "ground_state": {"method": "r²SCAN", "program": "dft", "energy_above_hull_meV_per_atom": 52, "magnetic_order": "none"}, "notes_on_the_results": {"notes": ["By Löwdin's projections in the DFT code, Pt's d orbitals hold 9.13 electrons, and dxy + dx²−y² − (dxz + dyz)/2 − dz² is −0.04, with z along the axis of Vzz. These counts move charge from anions to cations, so they compare only between sites with like neighbours, and to about 0.03 electron. A positive imbalance makes Vzz more positive, but uneven p orbitals, which aren't counted, often outweigh it.", "The gradient at Pt is what is left of large parts that cancel.", "At La, Zn1, Zn2 and Ga, a coarser mesh of k-points may change the gradient by up to a quarter, or by 0.04 × 10²¹ V/m² where it is small."]}, "run_times": {"this_property": ["r²SCAN single point with electric field gradients (5 atoms, 4,000 k-points): 1.9 min on 4 vCPUs (Intel Xeon).", "r²SCAN single point with electric field gradients on a coarser k-mesh as a check (5 atoms, 1,944 k-points): 51 s on 4 vCPUs (Intel Xeon).", "r²SCAN single point (5 atoms, 864 k-points): 32 s on 4 vCPUs (AMD EPYC).", "Together these used 13 vCPU-minutes."]}}